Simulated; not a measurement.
{"what": "The passage of one W atom through monolayer 1H-WS₂ with one S vacancy in the upper face.", "series": ["Metals through monolayer 1H-WS₂ with one S vacancy in the upper face (the metal changes)", "W through openings in monolayer 1H-WS₂ (the opening changes)", "W through sheets with one chalcogen vacancy in the upper face (the sheet changes)"], "method": "Plane-wave PAW DFT in our DFT code, with a smooth cutoff about 330 eV, Gaussian smearing of 0.01 eV, a dipole correction and a search for lower electronic states at each minimum and top. Structures, and every value that names no other method, are from r²SCAN+rVV10 on Γ alone, at its own lattice constant. The values of HSE06+rVV10, rev-vdW-DF2, RPBE are single points at those structures, and not their own minima or saddles. HSE06's rVV10 has our DFT code's own fitted damping. RPBE has no dispersion. Each value under energies includes the change that r²SCAN+rVV10 gave on a Γ-centred 3×3 k-mesh. The periodic cell is neutral, with one guest, and the sheet free-standing, with no substrate, metal film or field. Energies are static, with no zero-point or thermal terms, and with collinear spin and no spin–orbit coupling.", "search": "The learned potential PET-MAD-S 1.6 proposed the structures: it dropped the atom on up to ten spots of each face (or of one, where they're alike) and put it at 16 random places in the sheet, all within 2.4 Å of the defect's middle, and relaxed 14 ways through, of which 3 had their minima relaxed in DFT. The minima and tops given here were then relaxed in r²SCAN+rVV10, with every atom free and the cell fixed, the tops by a climbing elastic band. The atom was also dropped into the widest channel in r²SCAN+rVV10 itself. The path is the lowest over all those hops, which may be joined through copies by symmetry. Hops that looked far lower than the highest weren't climbed. No path was tried on which the atom stays behind in place of one of the sheet's, so a lower route may exist.", "lab_check": "The barriers are unchecked, as we found no measured one for a metal's passage through a known opening. Against related measurements, mostly on supported sheets or bulk crystals, r²SCAN+rVV10 missed two of our marks. Taking a top under the free atom's energy plus 0.3 eV as passable, it gave 4 of 5 reported outcomes (3 of them inferred with DFT's help), but not the only one that was blocked, Au at bilayer silica. For K on graphene it gave a binding 46% (0.46 eV) stronger, and a height just over 7% lower, than those on graphite, against marks of 25% and 7%. It met our marks on 6 bond lengths in graphene's holes (1.2% off on average; 4 are EXAFS fits of N-doped carbon powders) and on adatoms' sites and magnetism (5 of 6 right, but not Co's site).", "known_errors": "The search can miss a lower path or minimum. A second one, with other random starts and twice the effort, moved 5 of 58 random cases' barriers by over 0.1 eV: one down by 0.4 eV (53%), and four up by 8 to 14%. Another learned potential led DFT to a barrier over 0.1 eV lower in 2 of 27 (by 4 to 5%), and to such a deeper minimum in 1 of 28 (by 7% of its binding). Cells about twice as large moved 10 barriers by 0.05 eV on average (1.5% of their mean, but 45% of the smallest), and their binding energies by up to 7%, though the cases that depend most on the k-mesh weren't among them. In 4 cases VASP, on the same structures, differed by up to 0.02 eV in the barrier (at most 8%) and up to 0.13 eV in the binding energy (29% of that one).", "definitions": "A minimum counts if the guest has pulled none of the sheet's atoms from its place and lies within 3.2 Å of the defect's axis, or else only where no other was found. A landing is the lowest such one that an atom dropped from that side relaxed into, which can lie within the sheet, or at which the proposed paths stopped at over 2.1 Å from the middle on that side, if the way from there has the same top. A barrier is the path's top over that landing, so it leaves out the energy to get away again afterwards. The binding energy is the free atom's and the empty sheet's, less that of the deepest minimum that counts, which needn't lie on the path. A height is over the sheet's middle plane, as that lies about the atom. The solid metal is bcc W.", "empty_sheet": {"cell": "W27S53", "unstrained_lattice_constant_A": 3.17, "faces_are_alike": false, "widest_straight_channel_radius_to_the_nuclei_A": 1.76, "cell_moment_muB": {"r²SCAN+rVV10": 0.0, "HSE06+rVV10": 0.0, "rev-vdW-DF2": 0.0, "RPBE": 0.0}, "highest_filled_and_lowest_empty_level_from_the_upper_vacuum_eV": {"r²SCAN+rVV10": [-5.93, -4.42], "HSE06+rVV10": [-6.2, -4.24]}, "about": "This is the lowest form that was found from starts near the plain cut. One whose atoms have hopped to other sites could be lower.", "largest_move_as_the_opening_relaxed_A": 0.14}, "free_atom_moment_muB": {"r²SCAN+rVV10": 6.0, "HSE06+rVV10": 6.0, "rev-vdW-DF2": 6.0, "RPBE": 6.0}, "outcome": "On the way from below the atom meets a trap, out of which it has to climb about 4.0 eV in r²SCAN+rVV10, more than the barrier from that side. In r²SCAN+rVV10 the cell's moment is 2 μB at the upper landing and 0 at the top, so the barrier assumes that the spin changes freely on the way.", "energies": {"barrier_from_above_eV": {"r²SCAN+rVV10": 4.12, "HSE06+rVV10": 4.08, "rev-vdW-DF2": 3.99, "RPBE": 4.33}, "barrier_from_below_eV": {"r²SCAN+rVV10": 2.67, "HSE06+rVV10": 2.49, "rev-vdW-DF2": 2.79, "RPBE": 3.06}, "binding_energy_eV": {"r²SCAN+rVV10": 4.52, "HSE06+rVV10": 4.7, "rev-vdW-DF2": 4.91, "RPBE": 3.73}, "top_over_the_free_atom_eV": {"r²SCAN+rVV10": -0.4, "HSE06+rVV10": -0.62, "rev-vdW-DF2": -0.92, "RPBE": 0.6}, "deepest_minimum_over_the_solid_metal_eV": {"r²SCAN+rVV10": 3.84}, "top_over_the_solid_metal_eV": {"r²SCAN+rVV10": 7.96}, "deepest_minimum_over_an_adatom_on_the_perfect_sheet_eV": {"r²SCAN+rVV10": -3.09, "HSE06+rVV10": -3.34, "rev-vdW-DF2": -3.28, "RPBE": -2.92}, "top_over_an_adatom_on_the_perfect_sheet_eV": {"r²SCAN+rVV10": 1.03, "HSE06+rVV10": 0.74, "rev-vdW-DF2": 0.71, "RPBE": 1.41}}, "agreement": {"barrier_from_above": "The 4 functionals span 0.34 eV (8% of r²SCAN+rVV10's value), and agree on the sign.", "binding_energy": "The 4 functionals span 1.18 eV (26% of r²SCAN+rVV10's value), and agree on the sign.", "top_over_the_free_atom": "The 4 functionals span 1.52 eV (380% of r²SCAN+rVV10's value), and differ in sign."}, "rates": {"about": "log₁₀ of the passages a second of an atom at the upper landing, by Arrhenius's law with an assumed, and not calculated, attempt frequency of 10¹³ per second. It leaves out getting away on the far side, and the atom's leaving by easier ways.", "at_100_C": {"r²SCAN+rVV10": -42.6, "HSE06+rVV10": -42.1, "rev-vdW-DF2": -40.9, "RPBE": -45.5, "spread_in_decades": 4.6}, "at_400_C": {"r²SCAN+rVV10": -17.8, "HSE06+rVV10": -17.5, "rev-vdW-DF2": -16.9, "RPBE": -19.4, "spread_in_decades": 2.5}}, "landing_from_above": {"height_A": 1.91, "nearest_neighbours_A": {"W": [2.52, 2.69, 2.69], "S": [2.84, 2.85]}, "guest_hirshfeld_moment_muB": 1.65, "guest_bader_charge_e": 0.47, "largest_move_of_a_sheet_atom_A": 0.12, "cell_moment_muB": {"r²SCAN+rVV10": 2.0, "HSE06+rVV10": 2.0, "rev-vdW-DF2": 2.0, "RPBE": 2.0}, "highest_filled_and_lowest_empty_level_from_the_upper_vacuum_eV": {"r²SCAN+rVV10": [-4.95, -4.21], "HSE06+rVV10": [-5.33, -3.94]}}, "landing_from_below": {"height_A": -1.43, "nearest_neighbours_A": {"S": [2.28, 2.29, 2.49, 2.61], "W": [2.35, 2.85, 2.85]}, "guest_hirshfeld_moment_muB": 0.0, "guest_bader_charge_e": 0.98, "sheet_bonds_opened": ["S–W from 2.39 to 3.65 Å", "S–W from 2.39 to 3.65 Å"], "largest_move_of_a_sheet_atom_A": 0.8, "cell_moment_muB": {"r²SCAN+rVV10": 0.0, "HSE06+rVV10": 0.0, "rev-vdW-DF2": 0.0, "RPBE": 0.0}, "highest_filled_and_lowest_empty_level_from_the_upper_vacuum_eV": {"r²SCAN+rVV10": [-5.46, -4.52], "HSE06+rVV10": [-5.75, -4.37]}}, "top_of_the_path": {"height_A": 0.33, "nearest_neighbours_A": {"S": [2.33, 2.34, 2.6, 2.64], "W": [2.38, 2.56, 2.57, 3.39]}, "guest_hirshfeld_moment_muB": 0.0, "guest_bader_charge_e": 0.89, "sheet_bonds_opened": ["S–W from 2.40 to 4.05 Å", "S–W from 2.39 to 3.54 Å"], "sheet_bonds_made": ["S–W from 3.88 to 2.52 Å", "S–W from 3.93 to 2.61 Å"], "largest_move_of_a_sheet_atom_A": 1.38, "cell_moment_muB": {"r²SCAN+rVV10": 0.0, "HSE06+rVV10": 0.0, "rev-vdW-DF2": 0.0, "RPBE": 0.0}, "highest_filled_and_lowest_empty_level_from_the_upper_vacuum_eV": {"r²SCAN+rVV10": [-5.25, -4.7], "HSE06+rVV10": [-5.53, -4.59]}, "energy_of_bending_the_sheet_alone_eV": 7.56}, "path": {"about": "From above to below, in r²SCAN+rVV10, without the finer mesh. Energies count from the landing from above, and the images' include the smearing's entropy.", "steps": [{"minimum_eV": 0.0, "height_A": 1.91, "nearest_neighbours_A": {"W": [2.52, 2.69, 2.69], "S": [2.84, 2.85]}}, {"hop": "climbed", "top_eV": 4.01, "images_height_A": [1.91, 1.69, 1.53, 1.42, 1.1, 1.1, 0.88, 0.33, 0.01], "images_eV": [0.0, 0.53, 0.8, 2.28, 2.02, 2.13, 3.43, 4.01, 3.73], "images_cell_moment_muB": [2.0, 0.0, 0.0, 0.0, 0.0, 0.0, 0.0, 0.0, 0.0], "its_dips_relaxed": [{"minimum_eV": 0.64, "height_A": 0.05, "nearest_neighbours_A": {"S": [2.38, 2.38, 2.4, 2.46], "W": [2.58, 2.94, 3.08, 3.13, 3.14, 3.19, 3.28]}}]}, {"minimum_eV": 3.73, "height_A": 0.01, "nearest_neighbours_A": {"S": [2.33, 2.36, 2.48, 2.51, 2.69], "W": [2.45, 2.49, 2.54, 3.38]}}, {"hop": "climbed", "top_eV": 4.01, "images_height_A": [0.01, -0.15, -0.51, -0.97, -0.97, -0.54, -0.26, -0.12], "images_eV": [3.73, 4.01, 3.62, 2.18, 2.12, 0.36, 0.45, 0.0], "images_cell_moment_muB": [0.0, 0.0, 0.0, 0.0, 0.0, 0.0, 2.0, 2.0], "its_dips_relaxed": [{"minimum_eV": 0.0, "height_A": -0.12, "nearest_neighbours_A": {"S": [2.38, 2.41, 2.41, 2.43, 2.43], "W": [2.52, 3.12, 3.12, 3.16, 3.16, 3.2, 3.2]}}]}, {"minimum_eV": 0.0, "height_A": -0.12, "nearest_neighbours_A": {"S": [2.38, 2.41, 2.41, 2.43, 2.43], "W": [2.52, 3.12, 3.12, 3.16, 3.16, 3.2, 3.2]}}, {"hop": "not climbed, as it looked far lower than the highest"}, {"minimum_eV": 0.32, "height_A": -1.93, "nearest_neighbours_A": {"S": [2.14, 2.45, 2.5], "W": [2.59, 2.62, 3.07, 3.38]}}, {"hop": "climbed", "top_eV": 2.77, "images_height_A": [-1.93, -1.7, -1.77, -1.88, -1.86, -1.75, -1.63, -1.63, -1.43], "images_eV": [0.32, 1.65, 2.49, 1.53, 0.96, 2.77, 1.14, 1.83, 1.38], "images_cell_moment_muB": [0, 0, 0, 0, 0, 0, 0, 0, 0], "its_dips_relaxed": [{"minimum_eV": 0.32, "height_A": -1.93, "nearest_neighbours_A": {"S": [2.14, 2.45, 2.5], "W": [2.59, 2.62, 3.07, 3.38]}}, {"minimum_eV": 1.07, "height_A": -1.57, "nearest_neighbours_A": {"W": [2.22, 3.31, 3.31, 3.42, 3.42], "S": [2.28, 2.28, 2.28]}}]}, {"minimum_eV": 1.38, "height_A": -1.43, "nearest_neighbours_A": {"S": [2.28, 2.29, 2.49, 2.61], "W": [2.35, 2.85, 2.85]}}], "crosses_this_far_from_the_axis_A": 1.8, "higher_paths_tops_eV": [4.08, 4.38]}, "structures": {"about": "Cartesian positions in Å, from r²SCAN+rVV10, of the guest and of 24 of the sheet's atoms about its way.", "cell": [[14.265, 8.236, 0.0], [-14.265, 8.236, 0.0], [0.0, 0.0, 17.0]], "empty": ["W 3.14 -1.81 -0.03", "W 1.51 0.87 -0.09", "S 3.07 0.00 1.52", "S 3.16 0.02 -1.60", "W -1.51 0.87 -0.09", "S 0.00 0.00 -1.70", "S -1.54 2.66 1.52", "S -1.60 2.73 -1.60", "W 0.00 3.63 -0.03", "S 1.54 2.66 1.52", "S 1.60 2.73 -1.60", "W -1.57 -4.56 0.00", "W -3.14 -1.81 -0.03", "S -1.54 -2.66 1.52", "S -1.56 -2.75 -1.60", "W 1.57 -4.56 0.00", "W 0.00 -1.75 -0.09", "S 1.54 -2.66 1.52", "S 1.56 -2.75 -1.60", "S -4.72 -2.72 1.56", "S -4.76 -2.75 -1.56", "W -4.73 0.92 0.01", "S -3.07 0.00 1.52", "S -3.16 0.02 -1.60"], "landing_from_above": ["W 0.00 -0.26 1.79", "W 3.20 -1.82 -0.05", "W 1.56 0.88 -0.08", "S 3.12 -0.01 1.53", "S 3.20 0.00 -1.61", "W -1.56 0.88 -0.08", "S 0.00 0.02 -1.70", "S -1.54 2.66 1.55", "S -1.58 2.76 -1.59", "W 0.00 3.65 -0.01", "S 1.55 2.67 1.55", "S 1.58 2.77 -1.59", "W -1.58 -4.55 -0.01", "W -3.20 -1.82 -0.05", "S -1.56 -2.63 1.50", "S -1.65 -2.78 -1.65", "W 1.58 -4.55 0.00", "W 0.00 -1.82 -0.18", "S 1.56 -2.62 1.51", "S 1.65 -2.77 -1.64", "S -4.75 -2.74 1.55", "S -4.80 -2.76 -1.58", "W -4.76 0.91 0.00", "S -3.12 -0.01 1.52", "S -3.21 0.00 -1.61"], "landing_from_below": ["W 0.00 -2.70 -1.50", "W 3.23 -1.82 -0.06", "W 1.58 0.84 -0.06", "S 3.12 -0.03 1.54", "S 3.22 0.03 -1.59", "W -1.58 0.84 -0.06", "S 0.00 -0.21 -1.59", "S -1.53 2.64 1.53", "S -1.59 2.71 -1.59", "W 0.00 3.60 -0.03", "S 1.53 2.64 1.53", "S 1.60 2.71 -1.59", "W -1.78 -4.50 -0.19", "W -3.23 -1.82 -0.06", "S -1.69 -2.73 1.57", "S -2.21 -2.92 -2.02", "W 1.78 -4.50 -0.19", "W 0.00 -1.46 0.49", "S 1.69 -2.73 1.57", "S 2.21 -2.92 -2.02", "S -4.77 -2.73 1.57", "S -4.92 -2.74 -1.52", "W -4.75 0.92 0.04", "S -3.12 -0.03 1.54", "S -3.22 0.03 -1.59"], "top_of_the_path": ["W -1.06 -1.26 0.34", "W 3.56 -2.13 -0.06", "W 1.46 1.28 -0.19", "S 2.89 -0.09 1.37", "S 3.12 -0.07 -1.62", "W -1.60 1.20 -0.13", "S -0.08 0.14 -1.67", "S -1.56 2.85 1.53", "S -1.64 2.93 -1.74", "W -0.04 3.78 -0.11", "S 1.48 2.85 1.53", "S 1.56 2.96 -1.77", "W -1.66 -4.59 0.12", "W -3.50 -2.01 0.09", "S -1.82 -2.85 1.85", "S -1.72 -2.71 -1.38", "W 1.66 -4.64 -0.01", "W 1.27 -1.22 -0.19", "S 1.73 -2.82 1.50", "S 1.86 -2.91 -1.70", "S -4.98 -2.85 1.71", "S -4.94 -2.85 -1.57", "W -4.75 0.89 0.03", "S -3.01 -0.02 1.53", "S -3.23 -0.07 -1.50"]}, "run_times": ["relaxation with r²SCAN+rVV10 in our DFT code (3 atoms): 5 s on 8 vCPUs (AMD EPYC).", "starting structures, relaxed by the learned potential PET-MAD-S 1.6 (80 atoms): 53 s on 4 vCPUs (AMD EPYC).", "r²SCAN+rVV10 relaxations in our DFT code, with searches for lower electronic states, 32 runs (80 to 81 atoms): 63 to 507 s each on 16 vCPUs (AMD EPYC, Intel Xeon).", "a search for resting places and paths, by the learned potential PET-MAD-S 1.6 (81 atoms): 2,134 s on 8 vCPUs (AMD EPYC).", "r²SCAN+rVV10 climbing elastic band in our DFT code, with a search for lower electronic states at its top, 6 runs (81 atoms): 212 to 1,323 s each on 16 vCPUs (AMD EPYC).", "single points in our DFT code, with searches for lower electronic states, by r²SCAN+rVV10, rev-vdW-DF2, RPBE, 5 runs (1 to 81 atoms): 25 to 675 s each on 16 vCPUs (AMD EPYC, Intel Xeon).", "HSE06+rVV10 single point in our DFT code, started from r²SCAN+rVV10's, with searches for lower electronic states, 5 runs (1 to 81 atoms): 11 to 45 s each on one H200.", "single points in our DFT code, with searches for lower electronic states, by r²SCAN+rVV10 (80 atoms): 163 s on 16 vCPUs (Intel Xeon).", "r²SCAN+rVV10 relaxation of the solid metal in our DFT code (1 atoms): 11 s on 8 vCPUs (AMD EPYC)."]}